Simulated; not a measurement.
{"formula": "Pd3Pt3Au2", "space_group": "C2/m", "property": "relaxed structure and formation energy", "method": {"name": "r²SCAN", "program": "our DFT code", "known_error": "On alloys and other crystals with few anions or none in our tests, it missed measured formation enthalpies by 0.05 eV per atom and volumes by 1.5% on average. Its competing phases and elements may have used any of our builds. Put on one zero, their energies agreed within 0.13 meV per atom in nine of ten, but about one magnetic run in fifty ended in another state."}, "notes": ["A learned potential took the relaxation's first steps, and DFT finished it. No distortion of lower symmetry was looked for, except any that an order of spins or orbitals brings, so the crystal may be unstable against one.", "The values with spin–orbit coupling rest on a further run, with no atom moved and the spins started along c. All the others leave it out. In our tests on six compounds, our DFT code and VASP differed by 0.01 eV per atom on average in the coupling's effect on the formation energy.", "The hull is built from a list of measured and predicted phases of these elements, in the same method. Most of those were relaxed by a learned potential and then loosely by DFT, which in a few left the potential's cell as it was.", "In our tests the cohesive energies of 22 transition metals missed by 0.4 eV per atom on average, and a compound carries its elements' errors in proportion.", "The states at the Fermi level are averaged over about 0.1 eV.", "A label such as Pd1 counts that element's sites, in the structure's order.", "The formation energy is relative to fcc Pd (ferromagnetic in r²SCAN, unlike the real metal; the moments lower that metal by about 10 meV per Pd atom), fcc Pt and fcc Au.", "Our list of phases has no other structure of this formula, so none was compared."], "caution": "Some of these results are doubtful; see the notes after them.", "structure": {"cell": {"a": 5.651, "b": 11.249, "c": 4.837, "beta": 125.35}, "sites": [["Pd", "2a", 0, 0, 0], ["Pd", "4h", 0, 0.1251, 0.5], ["Pt", "2b", 0, 0.5, 0], ["Pt", "4h", 0, 0.3814, 0.5], ["Au", "4g", 0, 0.2504, 0]], "relaxed_in": "r²SCAN", "before_relaxation": {"source": "a calculated one from the Alexandria database", "space_group": "C2/m", "cell": {"a": 5.699, "b": 11.383, "c": 4.869, "beta": 125.33}, "sites": [["Pd", "2a", 0, 0, 0], ["Pd", "4h", 0, 0.1247, 0.5], ["Pt", "2b", 0, 0.5, 0], ["Pt", "4h", 0, 0.3813, 0.5], ["Au", "4g", 0, 0.2503, 0]]}}, "values": {"formation_energy_eV_per_atom": -0.013, "energy_above_hull_meV_per_atom": 57, "cohesive_energy_eV_per_atom": 4.54, "band_gap_eV": 0.0, "states_at_fermi_level_per_eV_per_atom": 1.29, "unenhanced_sommerfeld_coefficient_mJ_per_K2_per_mol_of_atoms": 3.05, "density_g_per_cm3": 17.19, "volume_Å3_per_atom": 15.67, "magnetic_order": "ferromagnetic", "kind_of_order_is_decided_in_this_method": false, "net_moment_μB_per_formula_unit": 0.6, "formation_energy_with_spin_orbit_eV_per_atom": -0.026, "band_gap_with_spin_orbit_eV": 0.0, "dimensions_of_bonding": 3, "is_polar": false, "nearest_neighbours_Å": {"Pt–Pt": 2.67, "Pd–Pt": 2.78, "Pd–Au": 2.8, "Pd–Pd": 2.8}, "neighbours": {"Pd1": "6 Pt (4 at 2.78 and 2 at 2.83 Å), 4 Pd at 2.80 Å and 2 Au at 2.82 Å [cuboctahedron]", "Pd2": "3 Pd (2 at 2.80 and 1 at 2.81 Å), 4 Au (2 at 2.80 and 2 at 2.81 Å) and 5 Pt (2 at 2.81, 2 at 2.83 and 1 at 2.88 Å) [cuboctahedron]", "Pt1": "4 Pt at 2.76 Å, 2 Au at 2.81 Å and 6 Pd (4 at 2.81 and 2 at 2.83 Å) [cuboctahedron]", "Pt2": "3 Pt (1 at 2.67 and 2 at 2.76 Å), 5 Pd (2 at 2.78, 2 at 2.83 and 1 at 2.88 Å) and 4 Au (2 at 2.83 and 2 at 2.85 Å) [cuboctahedron]", "Au": "5 Pd (2 at 2.80, 2 at 2.81 and 1 at 2.82 Å), 5 Pt (1 at 2.81, 2 at 2.83 and 2 at 2.85 Å) and 2 Au at 2.83 Å [cuboctahedron]"}, "lowest_mixture_of_other_formulas": [{"formula": "PdAu", "space_group": "I4_1/amd", "share_of_atoms": 0.5, "formation_energy_eV_per_atom": -0.111, "structure_is_from": "our own calculations"}, {"formula": "PdPt3", "space_group": "Cmmm", "share_of_atoms": 0.5, "formation_energy_eV_per_atom": -0.03, "structure_is_from": "Alexandria"}], "energy_above_that_mixture_meV_per_atom": 57}, "notes_on_the_results": {"notes": ["The magnetic order is undecided, since the lowest states are too close to rank with confidence. DFT often gives a metal weak moments that the real one lacks, so this one's may not be real.", "Its states at the Fermi level have no value with spin–orbit coupling, since the ground state and the further runs with it and without it don't all have the same net moment, which may or may not be the coupling's doing.", "The moments vanish in a run with spin–orbit coupling, so the magnetic order that is given may exist only without it."]}, "run_times": {"relaxation_and_ground_state": ["The learned potential PET-MAD, first guess at the structure, which DFT may not use (8 atoms): 10 s on 4 vCPUs (AMD EPYC).", "Our DFT code, r²SCAN single point, 11 runs (8 atoms): from 12 s (75 k-points, spin-polarised) to 53 s (280 k-points, spin-polarised, light settings) on 4 vCPUs (AMD EPYC), summing to 5.2 min.", "Our DFT code, r²SCAN single point, 8 runs: from 10 s (8 atoms, 750 k-points) to 27 s (16 atoms, 168 k-points, spin-polarised, light settings) on 16 vCPUs (AMD EPYC), summing to 2.4 min.", "Our DFT code, r²SCAN relaxation, 3 runs (8 atoms): from 16 s (750 k-points, 4 steps) to 61 s (750 k-points, spin-polarised, 5 steps) on 16 vCPUs (AMD EPYC), summing to 1.7 min.", "Our DFT code, r²SCAN single point with band energies (8 atoms, 750 k-points, bands at 504 k-points, spin-polarised): 46 s on 16 vCPUs (AMD EPYC).", "Our DFT code, r²SCAN single point with density of states (8 atoms, 175 k-points, 1,400-point k-mesh for the density of states, spin-polarised): 18 s on 16 vCPUs (AMD EPYC).", "Our DFT code, r²SCAN+SOC single point with density of states (8 atoms, 175 k-points, 1,400-point k-mesh for the density of states): 64 s on 16 vCPUs (AMD EPYC).", "Together these used 2.0 vCPU-hours."]}}